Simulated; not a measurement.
{"formula": "OsTe2", "space_group": "Pnnm", "property": "lattice thermal conductivity", "of": {"temperature_K": 600}, "method": {"name": "the phonons' Boltzmann equation with three-phonon, four-phonon and isotope scattering, and wave-like tunnelling between branches, on forces from r²SCAN", "program": "The DFT code, phono3py 4.13 and FourPhonon 1.3, with our own scripts for the force constants", "known_error": "In our test of r²SCAN near 300 K on 44 crystals that are bonded in three dimensions, it lay typically 13% above single crystals' measured values and 50% above polycrystals', and one in ten was off by a factor of 2."}, "notes": ["The conductivity is a mean over directions, for the perfect lattice as it is at 0 K, whether or not that survives to this temperature.", "The force constants were fitted to the forces in 156 randomly displaced supercells, with Born charges found by perturbation theory with r²SCAN.", "The strongest bonds set the cubic forces' share, which says little of a loosely held atom.", "The carriers' medians are weighted by the heat that each mode carries, and that of the free path needn't be the product of the other two. These medians follow whichever modes still carry the heat, so more scattering can raise them.", "Branches are counted from the lowest at each wavevector.", "The phonons' mesh has 2,145 wavevectors, and a listed mode's share of the heat is that of all its equivalent wavevectors together. The modes nearest Γ also stand for the longer waves that the mesh misses, so their shares, and those of the lowest frequencies, depend on the mesh.", "The grains' walls are taken to scatter every phonon. The values by axis within one grain include tunnelling.", "Wavevectors q are in the reciprocal axes of the conventional cell.", "The values leave out spin–orbit coupling."], "caution": "The crystal's structure or ground state is in some doubt; see the notes after the results.", "values": {"conductivity_W_per_m_K": 15, "conductivity_by_axis_W_per_m_K": {"a": 13, "b": 12, "c": 19}, "isotopically_pure_conductivity_W_per_m_K": 15, "conductivity_in_100_nm_grains_W_per_m_K": 9.5, "conductivity_by_axis_within_one_100_nm_grain_W_per_m_K": {"a": 8.5, "b": 7.4, "c": 12}, "frequency_below_which_heat_is_carried_in_100_nm_grains_cm-1": {"50%": 95, "90%": 150}, "percent_of_heat_by_the_lowest_three_branches_in_100_nm_grains": 58, "lattice_thermal_diffusivity_mm2_per_s": 8.3, "isochoric_heat_capacity_MJ_per_m3_K": 1.76, "heat_carriers": {"median_free_path_nm": 41, "median_speed_km_per_s": 2.4, "median_lifetime_ps": 18, "percent_of_heat_capacity_that_carries_half_the_heat": 5.5}, "frequency_below_which_heat_is_carried_cm-1": {"50%": 83, "90%": 142}, "percent_of_heat_by_frequency_cm-1": {"0 to 20": 4, "20 to 40": 13, "40 to 60": 13, "60 to 80": 16, "80 to 100": 18, "100 to 120": 12, "120 to 140": 12, "140 to 160": 6, "160 to 180": 2, "over 180": 3}, "percent_of_heat_by_branch": {"1": 26, "2": 19, "3": 22, "4": 8, "5": 6, "6": 5, "7 to 18": 13}, "modes_that_carry_the_most_heat": [{"branch": 3, "at": "q = (1/13, 0, 0)", "equivalent_wavevectors": 2, "frequency_cm-1": 21, "speed_km_per_s": 4.3, "lifetime_ps": 200, "percent_of_heat": 1.2}, {"branch": 3, "at": "q = (0, 0, 1/15)", "equivalent_wavevectors": 2, "frequency_cm-1": 26, "speed_km_per_s": 4.8, "lifetime_ps": 100, "percent_of_heat": 1.0}, {"branch": 1, "at": "q = (1/13, 1/11, 1/15)", "equivalent_wavevectors": 8, "frequency_cm-1": 21, "speed_km_per_s": 2.7, "lifetime_ps": 110, "percent_of_heat": 0.9}, {"branch": 3, "at": "q = (0, 1/11, 1/15)", "equivalent_wavevectors": 4, "frequency_cm-1": 33, "speed_km_per_s": 4.5, "lifetime_ps": 70, "percent_of_heat": 0.9}, {"branch": 2, "at": "q = (1/13, 1/11, 0)", "equivalent_wavevectors": 4, "frequency_cm-1": 19, "speed_km_per_s": 2.8, "lifetime_ps": 190, "percent_of_heat": 0.9}, {"branch": 3, "at": "q = (1/13, 1/11, 1/15)", "equivalent_wavevectors": 8, "frequency_cm-1": 42, "speed_km_per_s": 4.7, "lifetime_ps": 35, "percent_of_heat": 0.8}, {"branch": 1, "at": "q = (0, 1/11, 0)", "equivalent_wavevectors": 2, "frequency_cm-1": 11, "speed_km_per_s": 2.4, "lifetime_ps": 420, "percent_of_heat": 0.8}, {"branch": 3, "at": "q = (0, 1/11, 0)", "equivalent_wavevectors": 2, "frequency_cm-1": 25, "speed_km_per_s": 5.2, "lifetime_ps": 88, "percent_of_heat": 0.8}], "heat_capacity_weighted_anharmonic_linewidth_percent_of_frequency": 0.38, "cubic_forces_at_classical_thermal_displacements_percent_of_harmonic": 16, "four_phonon_percent_of_heat_carrying_phonons_scattering": 10, "tunnelling_percent_of_conductivity": 0}, "structure": {"cell": {"a": 5.32, "b": 6.436, "c": 4.072}, "sites": [["Os", "2a", 0, 0, 0], ["Te", "4g", 0.2224, 0.367, 0]], "relaxed_in": "r²SCAN", "starting_structure": "a calculated one from the Materials Cloud three-dimensional crystals database, as copied in the data set Massive Atomic Diversity"}, "ground_state": {"method": "r²SCAN", "program": "dft", "energy_above_hull_meV_per_atom": 0, "magnetic_order": "none"}, "notes_on_the_results": {"notes": ["The conductivity would be 15% higher without four-phonon scattering, and 1% lower in the relaxation-time approximation.", "Our own correction for the longest sound waves, which phono3py's mesh samples poorly, gives 5% of the conductivity.", "By the fitted force constants, the lowest optical mode at Γ is 97 cm⁻¹, moving the atoms mostly along c, with 64% of its kinetic energy on Os and 36% on Te; and the lowest mode of the waves that double the cell, at q = (0, 1/2, 0), is 61 cm⁻¹, moving the atoms mostly along c, with 51% of its kinetic energy on Te and 49% on Os. A mode can be low because its atoms are heavy, so these shares needn't show which atom is held most loosely.", "A separate calculation of its harmonic spectrum, by frozen waves, found no imaginary mode at its own wavevectors.", "The remaining notes are on the crystal's structure and ground state.", "Without spin–orbit coupling, a narrow gap in r²SCAN of a compound of Sb, Te, Hg or Tl can be too wide as well as too narrow."]}, "run_times": {"this_property": ["Drawing of randomly displaced supercells: 1 s on 4 vCPUs (AMD EPYC).", "r²SCAN single point, 154 runs: from 14 s (18 atoms, 12 k-points) to 38 s (24 atoms, 18 k-points) on 4 vCPUs (AMD EPYC), summing to 63 min.", "r²SCAN single point, 6 runs: from 14 s (18 atoms, 48 k-points) to 21 s (30 atoms, 3×3×3 k-mesh) on 16 vCPUs (AMD EPYC), summing to 1.7 min.", "r²SCAN DFPT permittivity and Born charges with their ground state (6 atoms, 160 k-points, further k-points of its own for the field's response): 24 s on 16 vCPUs (AMD EPYC).", "phono3py and FourPhonon, phonon Boltzmann transport with three-phonon scattering and randomly sampled four-phonon processes, after a fit of force constants to given forces (6 atoms, 2,145 three-phonon q-points): 4.8 min on 16 vCPUs (Intel Xeon).", "Together these used 6.0 vCPU-hours."]}}